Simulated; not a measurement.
{"material": "amorphous Ta₄₈Hf₄₀Si₁₂ oxide", "nominal_atomic_percent": {"Hf": 12.35, "O": 69.14, "Si": 3.7, "Ta": 14.81}, "how_its_cells_were_made": "The learned potential PET-MAD-S 1.6 cooled 6 melts of about 99 atoms (starting temperature 4300 to 4500 K) at 94 to 99 K/ps, with its pressure corrected to DFT's, to 45% of their starting temperature, and then to 300 K in a few ps. VASP, in r²SCAN+rVV10 without spin, then relaxed each glass's atoms and volume at 0 K. Springs kept the hot anions from pairing. So fast a quench leaves more disorder than a real glass has, and the composition may really crystallise or unmix.", "cell": "Number 5 of 6. One cell's values scatter about the glass's.", "atoms_in_the_cell": {"Hf": 12, "O": 70, "Si": 3, "Ta": 16}, "structure": {"method": "A learned potential's quench, last relaxed in r²SCAN+rVV10 by our DFT code.", "cubic_cell_side_angstrom": 11.229, "positions_angstrom": {"Hf": [[0.17, 0.49, 3.41], [1.82, 3.64, 9.37], [9.21, 1.97, 5.28], [1.74, 1.11, 6.35], [3.69, 8.12, 5.13], [6.41, 11.08, 4.8], [10.25, 2.46, 8.26], [10.22, 4.75, 3.0], [9.5, 5.65, 6.6], [8.27, 10.92, 7.69], [9.73, 4.35, 11.08], [7.99, 1.78, 2.03]], "O": [[11.2, 6.6, 6.83], [6.46, 7.98, 2.51], [11.1, 1.23, 5.36], [2.67, 6.27, 4.85], [0.42, 8.34, 0.5], [5.6, 2.43, 7.97], [1.27, 1.68, 2.31], [0.7, 7.41, 3.17], [7.28, 7.29, 10.03], [2.34, 2.66, 5.18], [10.81, 8.55, 5.2], [6.3, 1.24, 0.91], [6.38, 9.58, 0.23], [9.59, 1.32, 3.27], [4.96, 5.02, 0.13], [9.63, 9.43, 7.16], [7.29, 9.3, 8.41], [1.92, 5.84, 9.15], [8.65, 1.67, 7.18], [5.32, 7.08, 4.87], [4.96, 0.6, 3.51], [4.32, 1.12, 10.01], [0.97, 10.61, 7.1], [0.22, 4.15, 1.38], [8.81, 3.75, 4.25], [2.91, 4.22, 2.58], [6.94, 9.19, 4.87], [9.1, 3.46, 1.6], [9.71, 0.46, 9.11], [6.5, 3.44, 2.25], [0.91, 4.74, 4.21], [8.76, 5.62, 8.44], [7.18, 5.66, 3.71], [1.86, 8.21, 6.07], [3.54, 0.75, 7.21], [10.12, 5.99, 4.62], [4.71, 7.39, 9.49], [11.17, 9.98, 2.63], [9.87, 6.34, 1.93], [6.67, 4.25, 6.16], [11.06, 3.89, 9.47], [8.96, 2.68, 9.94], [3.79, 4.26, 8.92], [2.64, 7.1, 11.18], [8.36, 7.26, 6.08], [1.57, 2.2, 10.79], [7.21, 0.58, 9.39], [7.41, 10.94, 2.77], [9.06, 8.92, 0.84], [10.69, 6.1, 10.59], [3.56, 10.8, 1.51], [6.32, 0.1, 6.85], [4.83, 10.01, 8.93], [4.89, 6.02, 2.51], [2.48, 4.47, 11.15], [7.92, 4.98, 10.83], [8.95, 8.64, 3.32], [8.54, 10.98, 5.49], [3.27, 8.74, 3.35], [4.85, 3.89, 4.04], [1.07, 2.25, 7.89], [6.22, 5.3, 8.71], [3.89, 2.51, 1.21], [4.45, 10.03, 5.15], [8.78, 0.78, 0.49], [10.01, 3.63, 6.61], [2.01, 0.04, 4.41], [0.6, 8.39, 8.87], [7.18, 1.9, 4.43], [3.89, 4.52, 6.3]], "Si": [[8.56, 1.08, 10.16], [6.0, 6.75, 3.45], [7.56, 5.81, 9.5]], "Ta": [[3.51, 10.63, 3.46], [4.58, 0.89, 0.59], [4.82, 4.26, 1.85], [8.77, 8.85, 5.26], [6.12, 8.76, 9.73], [0.72, 6.74, 4.89], [1.77, 3.13, 1.19], [10.56, 8.24, 2.01], [7.55, 9.33, 1.81], [0.89, 7.18, 10.27], [5.24, 4.15, 7.57], [2.9, 4.31, 4.59], [3.71, 5.93, 10.18], [6.79, 3.88, 4.34], [0.28, 8.92, 7.06], [5.03, 0.53, 8.25]]}}, "density": {"method": "The volume that VASP's r²SCAN+rVV10 gave after the learned potential's quench.", "known_error": "It was 4% from the measured density (root mean square) in 45 oxide glasses and dense films.", "g_per_cm3": 7.32}, "thermal_conductivity": {"method": "Calculated by the harmonic theory of Allen and Feldman, in r²SCAN+rVV10 without spin, by our plane-wave PAW DFT code. That relaxed the cell's atoms again at its volume, to 0.003 eV/Å, and found its force constants by perturbation theory, at 500 eV and Γ. They were interpolated to 4×4×4 wavevectors, with the long-ranged forces of the Born charges. A mode's diffusivity sums its couplings to the others by the heat flux, and we gave that sum's delta function a Gaussian's standard deviation of 1.1 meV, which is four spacings of the lower half of the modes. The modes have Bose–Einstein statistics, and the structure is frozen at every temperature. Anharmonicity, the long free paths of sound waves, any electrons' heat and a film's interfaces are left out.", "known_error": "It usually reads low, and it failed its check on films. For about 55 bulk oxide glasses at room temperature, it gave a median 0.8 of the measured value, and 0.65 to 1.1 for eight in ten. About a quarter of those were measured as diffusivities, which we multiplied by our own heat capacities. For 19 oxide and nitride films the median was 0.8 too, but that range was 0.5 to 1.6, and it predicted the changes between one laboratory's films no better than assuming none. In–Zn and In–Ga–Zn oxides read 0.45 to 0.75, and no oxide of Hf or Zr could be checked. Other temperatures are nearly unchecked, and the cold values can be much lower still, as Si₃N₄'s was at 100 K.", "at_300_k_w_per_m_k": 0.66, "along_x_y_and_z_at_300_k_w_per_m_k": [0.679, 0.659, 0.642], "by_temperature_w_per_m_k": {"100 K": 0.346, "150 K": 0.464, "200 K": 0.549, "250 K": 0.613, "300 K": 0.66, "400 K": 0.723, "500 K": 0.76, "600 K": 0.783}}, "dielectric_response": {"method": "Perturbation theory in r²SCAN+rVV10 by our DFT code, on a shifted 2×2×2 mesh, with the ions' part from the harmonic modes at Γ. One soft mode can dominate that part in a cell.", "known_error": "These weren't themselves checked against measurements. In 356 oxide cells both constants were a median 2% above those of a method in VASP, whose static constant erred by about 25% against measured oxides. That one was 1.6 to 1.8 times too high for five of nine films with much La or Zr, and only 0.4 to 0.6 of the four highest measured constants, those of Nb₂O₅, SrTa₂O₆, LaLuO₃ and a bismuth borate.", "electronic_dielectric_constant": 3.9, "static_dielectric_constant": 14.1, "mean_born_charges_e": {"Hf": 5.04, "O": -2.36, "Si": 3.77, "Ta": 5.84}}, "run_times": ["r²SCAN+rVV10 relaxation, perturbation theory with a field and Allen–Feldman sums in our DFT code (101 atoms): 798 s on 16 vCPUs (AMD EPYC)."]}